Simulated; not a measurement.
{"formula": "YCu4Si2", "space_group": "Cmmm", "property": "orbital make-up of the electronic states", "method": {"name": "r²SCAN, with Löwdin's projections of the states", "program": "our DFT code", "known_error": "In our tests on 61 crystals, our DFT code and VASP agreed within 0.05 eV on a centre and 1 point on a share nine times in ten, but another choice of orbitals often changes a share by 10 to 60% of itself, and typically moves a centre by 0.1 eV, or by 0.3 for an early metal's d and 0.7 for a metal's p."}, "notes": ["Our DFT code projects the states on free atoms' orbitals, made orthogonal by Löwdin's method, and our own script averages over energy, so counts and shares are approximate.", "A shell's centre is the mean energy of the middle 80% of its filled states, over all its element's atoms, and its marks are the means around their 10% and 90% points. Its count includes its share of the bonds, so a formally empty shell has one too.", "Energies are from the Fermi level, and states are counted down to −12 eV, or −17 for Y 4d and Si 3p. A shell may have gaps between its marks, so its centre is a mean and needn't be a level. Weight in a distant band can pull a mark far out, and the centre too.", "Densities of states are of both spins, and are converged to about 5%, except beside narrow peaks and in dips. Those at the Fermi level are averaged over about 0.1 eV, so beside a steep edge they take in its tail.", "The rest of the states lies in shells that aren't named, such as most elements' outer s, or in no orbital, as between the atoms. Most metals' empty p shells aren't projected on, so their neighbours' counts and shares take in part of that weight.", "The d shell of Y is wide enough to take in part of the neighbours' states, so its weight in the filled states and at the Fermi level can be too high."], "values": {"filled_shells": {"Y 4d": {"electrons_per_atom": 2.3, "centre_eV": -2.84, "lower_mark_eV": -8.0, "upper_mark_eV": -0.5}, "Cu 3d": {"electrons_per_atom": 9.7, "centre_eV": -3.51, "lower_mark_eV": -4.8, "upper_mark_eV": -2.3}, "Si 3p": {"electrons_per_atom": 3.3, "centre_eV": -3.87, "lower_mark_eV": -7.0, "upper_mark_eV": -1.0}}, "states_at_the_fermi_level_per_eV_per_atom": 0.27, "mean_states_per_eV_per_atom_in_ranges_from_the_fermi_level": {"−1.5 to 0 eV": 0.4, "−0.3 to 0 eV": 0.27, "0 to 0.3 eV": 0.28, "0 to 1.5 eV": 0.25}, "shares_at_the_fermi_level_percent": {"Si 3p": 26, "Y 4d": 24, "Cu 3d": 19, "the rest": 31}, "states_at_the_fermi_level_per_eV_per_atom_of_its_element": {"Y 4d": 0.46, "Cu 3d": 0.09, "Si 3p": 0.25}}, "structure": {"cell": {"a": 3.973, "b": 12.763, "c": 3.99}, "sites": [["Y", "2a", 0, 0, 0], ["Cu", "4i", 0, 0.3122, 0], ["Cu", "4j", 0, 0.189, 0.5], ["Si", "4j", 0, 0.4061, 0.5]], "relaxed_in": "r²SCAN", "starting_structure": "a calculated one from the Alexandria database"}, "ground_state": {"method": "r²SCAN", "program": "our DFT code", "energy_above_hull_meV_per_atom": 35, "magnetic_order": "none"}, "notes_on_the_results": {"notes": ["Within 1.5 eV of the Fermi level the density of states, per eV and atom and averaged over about 0.1 eV, is highest (0.53) at −1.30 eV. Within 1.5 eV of the Fermi level it is lowest (0.15) at the upper end of that range."]}, "run_times": {"this_property": ["Our DFT code, r²SCAN single point with density of states (7 atoms, 9×9×9 k-mesh, 17×17×17 k-mesh for the density of states): 20 s on 16 vCPUs (AMD EPYC)."]}}